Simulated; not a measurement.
{"formula": "C7H4CuNS2", "space_group": "I-4", "property": "spin–orbit splittings at the band edges", "method": {"name": "r²SCAN with spin–orbit coupling", "program": "dft", "known_error": "In our tests on 11 semiconductors with no atom heavier than tellurium, r²SCAN's split-off energies were typically 5% under the measured ones (in Carrier and Wei, arXiv:cond-mat/0403409), while its gaps are usually too narrow, and its spin splittings have had only one test against measurement (Sakano et al., arXiv:1205.3005)."}, "notes": ["The bands, and so the gap, were made self-consistent with spin–orbit coupling, with no atom moved.", "Coordinates of k are in the reciprocal axes of the conventional cell.", "The remaining notes are on the crystal's structure and ground state.", "r²SCAN+rVV10 puts Cu's and Ag's filled d levels too high, so such a compound's gap is typically 0.6 to 1.1 eV too narrow, and can close."], "structure": {"cell": {"a": 10.546, "c": 13.413}, "sites": [["N", "8g", 0.0695, 0.1322, 0.3226], ["H", "8g", 0.0334, 0.3625, 0.979], ["H", "8g", 0.1166, 0.7006, 0.2733], ["H", "8g", 0.1258, 0.5908, 0.1086], ["H", "8g", 0.2006, 0.2022, 0.0072], ["Cu", "8g", 0.0362, 0.865, 0.4444], ["C", "8g", 0.0369, 0.3121, 0.0493], ["C", "8g", 0.0491, 0.7215, 0.2146], ["C", "8g", 0.0531, 0.6611, 0.1231], ["C", "8g", 0.0479, 0.1917, 0.2325], ["C", "8g", 0.0592, 0.8291, 0.6805], ["C", "8g", 0.1321, 0.2232, 0.065], ["C", "8g", 0.1373, 0.1636, 0.1576], ["S", "8g", 0.0342, 0.2247, 0.5827], ["S", "8g", 0.0575, 0.7519, 0.795]], "relaxed_in": "r²SCAN+rVV10", "starting_structure": "a measured one from the Crystallography Open Database"}, "values": {"r²SCAN_gap_without_the_coupling_eV": 2.25, "r²SCAN_gap_with_the_coupling_eV": 2.24, "valence_top_at": "Γ", "conduction_bottom_at": "zone-boundary point k = (0.5, 0.5, 0)", "valence_spin_splitting_meV": 0, "valence_spin_splitting_coefficient_α_eV_Å": "under 0.05", "conduction_spin_splitting_meV": 0, "conduction_spin_splitting_coefficient_α_eV_Å": "under 0.05"}, "ground_state": {"method": "r²SCAN+rVV10", "program": "dft", "energy_above_hull_meV_per_atom": 215, "magnetic_order": "none"}, "notes_on_the_results": {"notes": ["Without the coupling, neither edge is a threefold level that lies clear of the other bands, so no split-off energy is given.", "Spins at the valence edge: the band's two branches lie within 1 meV of each other. Near Γ they have no splitting that is linear in k, or one with a coefficient under 0.05 eV Å. The fit gives about 0.006, which is too small to be resolved here.", "Spins at the conduction edge: the band's two branches lie within 1 meV of each other. Near the zone-boundary point k = (0.5, 0.5, 0) they have no splitting that is linear in k, or one with a coefficient under 0.05 eV Å. The fit gives about 0.006, which is too small to be resolved here.", "The remaining notes are on the crystal's structure and ground state.", "Its volume ends 6% smaller than in the measured structure from which it began. The calculation leaves out thermal and zero-point expansion."]}, "run_times": {"this_property": ["r²SCAN single point (60 atoms, 16 k-points): 39 s on 4 vCPUs (Intel Xeon).", "r²SCAN single point (60 atoms, 4×4×4 k-mesh): 29 s on 16 vCPUs (Intel Xeon).", "r²SCAN single point with band energies, 2 runs (60 atoms, 16 k-points): 23 s (bands at 14 k-points) and 24 s (bands at 8 k-points) on 16 vCPUs (Intel Xeon).", "r²SCAN+SOC single point with band energies (60 atoms, 16 k-points, with a search for the band edges over many further k-points): 2.9 min on 16 vCPUs (Intel Xeon).", "Together these used 70 vCPU-minutes."]}}